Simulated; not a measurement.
{"property": "capture of carriers at a defect's level", "host": "zircon, ZrSiO₄", "formula": "ZrSiO4", "space_group": "I4_1/amd", "defect": "a vacancy of Si", "symbol": "v_Si", "level": "(-3/-4)", "series": ["Capture at the levels of v_Si in zircon, ZrSiO₄", "Capture at the (-3/-4) level of v_Si in zircon, ZrSiO₄, alone and with a neighbouring defect", "Capture at the (-3/-4) level of defects on a site of Si in zircon, ZrSiO₄", "Capture at the (-3/-4) level of a vacancy on a cation's site, in several hosts"], "method": "Every value is calculated by DFT, and not measured, in our plane-wave PAW DFT code. Each is under its method's name: the screened hybrid HSE06; DD-r²SCAN, which is r²SCAN with a share of 1/ε∞ = 0.257 of unscreened exact exchange; the middle-range hybrid HISS; or plain r²SCAN, whose gap is too narrow. The cell has 180 sites, on r²SCAN's lattice, with one mean-value k-point and smooth cutoffs centred on 510 eV (HSE06 and HISS) and 540 eV (DD-r²SCAN and r²SCAN). Each charge's start came from a search of many sites, shapes and spins in r²SCAN and HSE06, on an earlier build. HSE06 relaxed those starts. To find two states that a downhill path joins, one charge's structure is then given the other charge and relaxed. Each method relaxed both states at those spins, and followed each along the line through the minima, with closed shells kept unpolarised. Lower electronic states were searched for at both minima's structures, and not at the other points. The points take a looser SCF tolerance than the default, which moved a test's energy by under 0.2 meV. Where the carrier leaves its orbital on the defect, the difference of the two curves is extended as a straight line. Levels have Kumagai and Oba's correction (Phys. Rev. B 89, 195205), and count from that method's own band edges. The ions beyond the cell are added, as a second vibration that a point charge displaces, to the relaxation energies, Huang–Rhys factors, light, barriers and cross-sections. Cross-sections follow Alkauskas, Yan and Van de Walle (Phys. Rev. B 90, 075202), on each method's anharmonic curves. All take HSE06's electron–phonon coupling with the bands within 26 meV of the edge, uncorrected for the cell's charge, and a point charge's Sommerfeld factor at HSE06's harmonic mean mass. That analysis is by our own code. There is no spin–orbit coupling, dispersion term, vibrational entropy or narrowing of the gap by vibrations.", "lab_check": {"result": "This kind missed most of the marks that were set before it was compared with measurements. Only its levels passed. The figures are HSE06's, mostly for Si, Ge and GaN, and no gate oxide or silicon nitride was checked.", "levels": "Passed in HSE06 and DD-r²SCAN, and missed in the other two. 55 of 57 were found, and missed by 0.13 eV on average (10% of the gap), and by up to 0.67. DD-r²SCAN's missed by 0.13, HISS's by 0.18 and r²SCAN's by 0.28. Differences within a host missed by 0.14 eV, which is 90% of their mean size, though those over 0.2 eV had the right sign in 93% of pairs. The only three in oxides (Ga₂O₃ and ZnO) were all about 0.4 eV too shallow (34 to 71% of their depth). HSE06's gaps of GaN and AlN are 8% too narrow, and the other hybrids' 5 to 16% too wide. Oxides' gaps may be further off.", "relaxation_energies": "Missed. 20 were too large by 0.17 eV on average (53% of the measured mean), as an offset and not a factor, and the other hybrids' were larger still. In GaN about 0.07 eV of that comes from how the measured ones are defined. Changes within a host were good to 28%, and those over 0.1 eV had the right sign in 96% of pairs. Ten phonon energies were 37% too low, largely as they leave out the ions beyond the cell.", "light": "Missed. All 16 energies were too low, by 0.45 eV on average (17%; DD-r²SCAN's missed by 12% and HISS's by 11%) and by up to 1.3 in ZnO, though changes over 0.2 eV within a host all had the right sign. Ten widths in GaN were within 11% on average, but their order was unreliable.", "cross_sections": "Missed badly. 30 of 44 got a value. The 16 that release under three times their relaxation energy were off by a median factor of 10, and by up to 10⁵. The other 14 were off by a median factor of about 6,000, and by up to 10¹⁰ or more, nearly all too low, as were all 7 at attractive centres.", "barriers": "Missed. The cross-sections' own had a value for only 11, which missed by 0.02 eV on average, or as much as their size. Of the 16 classical barriers on the curves, 8 were under 0.1 eV, and the rest were 0.12 to 2.3 eV. So a high barrier or a small cross-section here doesn't show that the real capture is slow."}, "known_error": "A random sample, of 69 levels of 25 defects, was repeated in HSE06 in a cell about twice as large, at one k-point. In gaps over 2 eV the levels moved by 0.3% of the gap on average, the relaxation energies by 1.5% of their mean and the barriers by 5% of theirs. In narrower gaps those were 1.3%, 7% and 27%, the last mostly in a few cases. Cross-sections typically moved under twofold, but at worst by over 10⁵ (in Ge). By the later, fuller set of those repeats, about one in nine distances between the minima, and one in seven Huang–Rhys factors, moved by 10% or more. Searching 26 crossings in all coordinates changed their barriers by about 20% of their mean, and lowered 5 by over 0.1 eV. In a small cell, VASP's HSE06 repeated 172 sums of the two relaxation energies to 0.3% of their mean in the wider gaps, and to 0.5% in the narrower. In one more it ended in another electronic state, and was 55% higher. A barrier that rests on an extended curve is rough. Searching 61 defects again, with three times the random moves, found a lower state at 7 of their 183 stable charges (4%).", "definitions": "Q is the mass-weighted distance along the straight line from the higher charge's minimum (x = 0) to the lower's (x = 1). A charge's relaxation energy is its energy at the other's structure above its own minimum. Its phonon energy is from the cell's curvature along Q about that minimum, and its Huang–Rhys factor counts the phonons in its relaxation. A barrier on the curves is the least classical energy at which the two states meet, with the carrier at its band's edge. Tunnelling or a crossing off the line can make a real activation energy far lower, and a repulsive centre's field adds to it. Marcus's is (released − λ)²/4λ, for the mean relaxation energy λ, where the two are within twofold. A capture is inverted if it releases more than the final charge's relaxation energy. Light's energies are vertical ones, between the level and that band's edge. They're given where they lie in the gap and both charges keep the carrier on the defect, and don't show that it glows. A width is at half height, for a Gaussian. It takes one vibration along the line for all those in the cell, and so is narrower than they would give wherever soft and stiff ones both take part. A cross-section is for direct capture by many phonons alone, into one final structure, and is the coefficient over √(3kT/m), with the density-of-states mass. It leaves out capture through excited or hydrogen-like states, other vibrations, Auger capture and light, so a real one can be far larger. The carrier is taken to be in its band, though many oxides trap holes by themselves. A host's atom between the sites, with an empty site beside it, has sometimes just swung aside by about 1 Å, with its bonds whole. A small v is a vacancy.", "notes_with_values_in_HSE06_unless_they_name_another_method": ["Some of these results are doubtful; see the notes after them."], "band_gap_eV": {"HSE06": 6.46, "DD-r²SCAN": 7.68, "HISS": 7.42, "r²SCAN": 5.24}, "level_above_valence_band_eV": {"HSE06": 2.78, "DD-r²SCAN": 3.58, "HISS": 3.53, "r²SCAN": 1.98}, "distance_between_the_minima_u½Å": {"HSE06": 3.27, "DD-r²SCAN": 3.24, "HISS": 3.26, "r²SCAN": 3.0}, "longest_move_of_an_atom_Å": {"HSE06": 0.23, "DD-r²SCAN": 0.23, "HISS": 0.23, "r²SCAN": 0.21}, "part_of_each_relaxation_energy_from_ions_beyond_the_cell_eV": 0.29, "states": [{"charge": -3, "net_spin_μB": 1, "structure_in_HSE06": "A 4-fold site of Si is empty.", "relaxation_energy_eV": {"HSE06": 1.49, "DD-r²SCAN": 1.71, "HISS": 1.8, "r²SCAN": 0.98}, "phonon_energy_meV": {"HSE06": 33, "DD-r²SCAN": 34, "HISS": 35, "r²SCAN": 31}, "Huang_Rhys_factor": {"HSE06": 39.0, "DD-r²SCAN": 44.0, "HISS": 46.0, "r²SCAN": 25.0}}, {"charge": -4, "net_spin_μB": 0, "structure_in_HSE06": "A 4-fold site of Si is empty.", "relaxation_energy_eV": {"HSE06": 1.71, "DD-r²SCAN": 1.78, "HISS": 1.82, "r²SCAN": 1.5}, "phonon_energy_meV": {"HSE06": 34, "DD-r²SCAN": 36, "HISS": 36, "r²SCAN": 35}, "Huang_Rhys_factor": {"HSE06": 44.0, "DD-r²SCAN": 44.0, "HISS": 45.0, "r²SCAN": 38.0}}], "electron_capture": {"reaction": "v_Si(-3) + e⁻ → v_Si(-4)", "centre": "repulsive", "energy_released_eV": {"HSE06": 3.68, "DD-r²SCAN": 4.1, "HISS": 3.89, "r²SCAN": 3.25}, "Marcus's_barrier_eV": {"HSE06": 0.68, "DD-r²SCAN": 0.8, "HISS": 0.6, "r²SCAN": 0.81}, "emitted_light_eV": {"HSE06": 1.98, "DD-r²SCAN": 2.32, "HISS": 2.07, "r²SCAN": 1.75}, "its_width_at_0_K_eV": {"HSE06": 0.64, "DD-r²SCAN": 0.65, "HISS": 0.66, "r²SCAN": 0.62}, "absorbed_light_that_frees_the_carrier_eV": {"HSE06": 5.17, "DD-r²SCAN": 5.8, "HISS": 5.68, "r²SCAN": 4.24}, "doubts_on_the_cross_section": "A point charge overstates the repulsion of so heavy or weakly screened a carrier.", "direct_multiphonon_cross_section_at_300_K_cm²": {"HSE06": "under 1e-24", "DD-r²SCAN": "under 1e-24", "HISS": "under 1e-24", "r²SCAN": "under 1e-24"}, "in_HSE06": {"coupling_eV_per_u½Å": 0.0082, "coupling_taken_at": "v_Si(-3)", "Sommerfeld_factor_at_300_K": 7.5e-11}}, "hole_capture": {"reaction": "v_Si(-4) + h⁺ → v_Si(-3)", "centre": "attractive", "energy_released_eV": {"HSE06": 2.78, "DD-r²SCAN": 3.58, "HISS": 3.53, "r²SCAN": 1.98}, "barrier_rests_on_an_extended_curve_in": "HSE06, DD-r²SCAN and HISS", "barrier_on_the_curves_eV": {"r²SCAN": "not found, as the level stops moving"}, "Marcus's_barrier_eV": {"HSE06": 0.22, "DD-r²SCAN": 0.49, "HISS": 0.41, "r²SCAN": 0.11}, "emitted_light_eV": {"HSE06": 1.29, "DD-r²SCAN": 1.88, "HISS": 1.73, "r²SCAN": 1.0}, "its_width_at_0_K_eV": {"DD-r²SCAN": 0.61, "HISS": 0.64, "r²SCAN": 0.43}, "absorbed_light_that_frees_the_carrier_eV": {"HSE06": 4.48, "DD-r²SCAN": 5.36, "HISS": 5.35, "r²SCAN": 3.48}, "doubts_on_the_cross_section": "The coupling along the line is very weak, as it is where symmetry forbids it, so other vibrations, or a band just past the edge, may carry the capture. An attractive centre often captures much faster through its hydrogen-like states.", "direct_multiphonon_cross_section_at_300_K_cm²": {"HSE06": 6.9e-18, "DD-r²SCAN": 2.3e-21, "HISS": 4.5e-20}, "its_range_among_the_hybrids_in_decades": 3.5, "in_HSE06": {"coupling_eV_per_u½Å": 0.0011, "coupling_taken_at": "v_Si(-3)", "Sommerfeld_factor_at_300_K": 79.0, "coefficient_at_300_K_cm³_per_s": 4.2e-11, "cross_section_cm²": {"150 K": 3.7e-18, "450 K": 1.5e-17}, "its_activation_energy_near_300_K_eV": 0.04}}, "agreement_between_methods": {"the_level_lies": {"in the gap's lower half": "HSE06, DD-r²SCAN, HISS and r²SCAN"}, "the_lower_barrier_on_the_curves_is": {"the hole's": "HSE06, DD-r²SCAN and HISS"}, "the_electron's_capture_is": {"inverted": "HSE06, DD-r²SCAN, HISS and r²SCAN"}, "the_hole's_capture_is": {"inverted": "HSE06, DD-r²SCAN, HISS and r²SCAN"}, "range_of_λ_among_the_hybrids_as_percent_of_its_mean": 12}, "atoms_in_HSE06": {"orbital_that_takes_the_carrier": "By Löwdin's projections at x = 0.5 and one k-point, which can make like atoms differ, it has 74% on O4 (mostly p) and 7% on O5 (mostly p), and 1% on the half of the atoms that is furthest from the defect.", "bonds_and_near_distances_that_change_most_Å_from_-3_to_-4": ["Zr2–O7 2.407 → 2.613", "Zr2–O8 2.409 → 2.613", "Zr3–O4 2.059 → 1.891", "Zr3–O9 2.125 → 2.291", "O4–Zr2 2.149 → 1.991", "Zr2–O6 2.120 → 2.260", "O2–O3 3.069 → 3.020", "O4–O2 3.067 → 3.020", "O4–O1 3.066 → 3.020"], "shortest_distances_between_a_vacancy's_neighbours_Å": ["O–O 2.62 → 2.65 (2.44 in the perfect crystal)", "O–O 2.62 → 2.65 (2.44 in the perfect crystal)", "O–O 3.07 → 3.02 (2.75 in the perfect crystal)", "O–O 3.07 → 3.02 (2.75 in the perfect crystal)", "O–O 3.07 → 3.02 (2.75 in the perfect crystal)", "O–O 3.07 → 3.02 (2.75 in the perfect crystal)"], "columns": "atom | place at x = 0, in Å from the defect's middle | move to x = 1, in Å | moments at x = 0 and 1, in μB | Bader charges likewise", "nearest_atoms": ["O1 | 1.31 -0.03 1.16 | 0.01 0.03 0.02 | 0.01 0.00 | -1.21 -1.20", "O2 | -1.31 -0.04 1.16 | -0.01 0.04 0.02 | 0.01 0.00 | -1.21 -1.20", "O3 | 0.00 1.30 -1.27 | 0.00 0.02 0.08 | 0.01 0.00 | -1.19 -1.20", "O4 | 0.00 -1.32 -1.29 | 0.00 0.00 0.10 | 0.82 0.00 | -0.74 -1.20", "Zr1 | 0.00 -0.01 2.67 | 0.00 0.01 -0.01 | 0.00 0.00 | 2.78 2.77", "Zr2 | 0.00 0.13 -2.87 | 0.00 -0.14 0.19 | 0.01 0.00 | 2.78 2.77", "Zr3 | 0.00 -3.37 -1.51 | 0.00 0.19 -0.04 | 0.02 0.00 | 2.78 2.72", "O5 | 0.00 -2.09 -3.38 | 0.00 -0.02 -0.12 | 0.08 0.00 | -1.50 -1.56", "O6 | -0.01 2.14 -3.55 | 0.00 -0.04 0.04 | 0.00 0.00 | -1.55 -1.56", "O7 | -1.24 0.01 -4.93 | -0.03 -0.02 -0.03 | 0.00 0.00 | -1.54 -1.54", "O8 | 1.23 0.02 -4.93 | 0.03 -0.02 -0.03 | 0.00 0.00 | -1.54 -1.54", "O9 | 0.01 -5.45 -1.08 | 0.00 0.03 -0.01 | 0.00 0.00 | -1.53 -1.55"]}, "curves_in_HSE06": {"columns": "x | Q in u½Å | the cell's energy in eV above its own minimum, of v_Si(-3) | of v_Si(-4). Brackets mark a point that the curve leaves out, as one charge's electrons are changing their state there or before it, and a dash one that wasn't obtained.", "points": ["-1.31 | -4.30 | 2.611 | 7.333", "-0.98 | -3.19 | 1.408 | 5.382", "-0.65 | -2.11 | 0.607 | 3.762", "-0.32 | -1.05 | 0.146 | 2.440", "0.00 | 0.00 | 0.000 | 1.416", "0.25 | 0.82 | 0.086 | 0.806", "0.50 | 1.64 | 0.337 | 0.364", "0.75 | 2.45 | 0.732 | 0.092", "1.00 | 3.27 | (1.196) | 0.000", "1.31 | 4.28 | (1.434) | 0.149", "1.62 | 5.29 | – | 0.613", "1.92 | 6.28 | – | 1.416", "2.23 | 7.28 | – | 2.619"]}, "host_crystal": {"primitive_cell_Å": ["3.3114 3.3114 2.9940", "-3.3114 -3.3114 2.9940", "3.3114 -3.3114 -2.9940"], "supercell_matrix": [[-3, -2, -2], [2, 0, -1], [0, -1, 2]], "nearest_image_Å": 13.8, "means_over_directions_in_r²SCAN": {"optical_permittivity": 3.89, "static_permittivity": 12.4, "mean_longitudinal_optical_phonon_meV": 97}, "masses_of_one_band_and_valley_in_HSE06": {"electron": {"density_of_states": 4.3, "harmonic_mean": 3.1}, "hole": {"density_of_states": 3.8, "harmonic_mean": 2.2}}}, "notes_on_the_results": {"notes_with_values_in_HSE06_unless_they_name_another_method": ["v_Si(-3) is never the lowest charge (a negative U), by at least 0.16 eV: -1 and -4 are equal at 2.93 eV from the valence band's edge.", "In HSE06 the carrier changes its orbital on the defect between the minima. The curves keep to one orbital, so barriers beyond that change are less sure.", "In r²SCAN the level stops moving along the line before it reaches the valence band. An excited state, which an extended curve may follow, or other motions could still take it there, so this doesn't show that holes are captured slowly.", "In r²SCAN the carrier moves to other atoms on the way to the valence band, and the curves follow it. Its first orbital might still reach the band."]}, "run_times": ["HSE06 relaxation and search for lower electronic states in our DFT code, 3 runs (179 atoms): 30 to 34 s each on one H100.", "HSE06 in our DFT code: both charges' relaxations, the points of both curves, and the searches for lower electronic states (179 atoms): 222 s on one H100.", "HSE06 relaxation of the perfect supercell, and band edges in the primitive cell, in our DFT code (180 atoms): 14 s on one H100.", "HSE06 electron–phonon couplings with the band edges in our DFT code (179 atoms): 148 s on one H100.", "DD-r²SCAN in our DFT code: both charges' relaxations, the points of both curves, and the searches for lower electronic states (179 atoms): 258 s on one H100.", "DD-r²SCAN relaxation of the perfect supercell, and band edges in the primitive cell, in our DFT code (180 atoms): 16 s on one H100.", "HISS in our DFT code: both charges' relaxations, the points of both curves, and the searches for lower electronic states (179 atoms): 241 s on one H100.", "HISS relaxation of the perfect supercell, and band edges in the primitive cell, in our DFT code (180 atoms): 27 s on one H100.", "r²SCAN in our DFT code: both charges' relaxations, the points of both curves, and the searches for lower electronic states (179 atoms): 2,023 s on 32 vCPUs (Intel Xeon).", "r²SCAN relaxation of the perfect supercell, and band edges in the primitive cell, in our DFT code (180 atoms): 18 s on 32 vCPUs (AMD EPYC)."]}